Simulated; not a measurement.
{"material": "amorphous Si₄₉Sr₂₆Mg₂₅ oxide", "family": "silicate, aluminate and oxynitride glasses", "design": {"Al": 0, "Mg": 25, "Sr": 26, "La": 0, "Y": 0, "Sc": 0, "Ta": 0, "Ti": 0, "nitrogen": 0}, "nominal_atomic_percent": {"Si": 19.68, "Sr": 10.44, "Mg": 10.04, "O": 59.84}, "method": "A learned potential (a NEP fitted to r²SCAN) cooled 16 melts of about 401 atoms from 3790 K at 7 K/ps in LAMMPS. Anions were kept from pairing in the melts, and any percentage of N in the name is of the anions. The densities and neighbours are the potential's, at 300 K, over the 16 that stayed amorphous. The mean coordination counts the anions around a cation, which lie within 2.7 Å of Mg, 2.1 Å of Si and 3.3 Å of Sr. The neighbours are counted in the same way. The rest are means over small cells, which the potential quenched faster. r²SCAN in the DFT code relaxed the atoms without spin, in a cell whose volume the potential had set, and HSE06 was run on the result. A gap lies between a cell's highest filled and lowest empty levels at Γ, so tail and defect states count. The formation energy is from the elements' crystals and O₂ and N₂ molecules, with no correction. The quench is many orders of magnitude faster than any real melt's, and the glass has no hydrogen or pores, so a deposited film may be denser or lighter. This composition may crystallise or unmix when it is really melted.", "check_against_measurements": {"summary": "This method's density was compared with 56 measurements on bulk silicate, aluminate and oxynitride glasses, of which 23 were new after the potential's last refit. It was 4% low on average and 11% low at worst, in the only glass with Ta, and a change between two glasses was off by 3.7% (root mean square). Only one glass had Ti, and every one with nitrogen also had Mg, Sr, Sc, Y or La. The number density is the same quantity over the known mean mass, so it has the same errors. No deposited film was compared, and nor was any gap, formation energy or coordination number.", "properties": {"density": {"bar": "met", "least_change_taken_as_resolved": "8%"}, "number density": {"bar": "met", "least_change_taken_as_resolved": "8%"}}}, "density_g_per_cm3": {"mean": 3.155, "standard_error": 0.007}, "atoms_per_nm3": {"mean": 71.181, "standard_error": 0.155}, "mean_coordination": {"mean": 4.965, "standard_error": 0.012}, "formation_energy_ev_per_atom": {"mean": -3.05, "standard_error": 0.004}, "r2scan_gap_ev": {"mean": 4.313, "standard_error": 0.09}, "hse06_gap_ev": {"mean": 5.381, "standard_error": 0.091}, "each_glass_density_g_per_cm3": [3.194, 3.125, 3.172, 3.101, 3.116, 3.144, 3.208, 3.184, 3.158, 3.142, 3.167, 3.14, 3.142, 3.144, 3.16, 3.178], "neighbours": {"Mg": {"O": {"number": 4.638, "distance_angstrom": 2.059}}, "Si": {"O": {"number": 4.0, "distance_angstrom": 1.636}}, "Sr": {"O": {"number": 7.097, "distance_angstrom": 2.684}}}, "small_cells": {"asked": 6, "relaxed": 6, "with_hse06": 6, "whose_relaxation_ended_early": 0, "with_crystalline_order": 0}, "run_times": ["a learned potential's quench at 7 K/ps in LAMMPS, 4 melts to a run, 4 runs (401 to 403 atoms): 3,832 to 3,905 s each on 4 vCPUs (AMD EPYC).", "a learned potential's quench of 6 small cells in LAMMPS (80 atoms): 208 s on 4 vCPUs (AMD EPYC).", "r²SCAN relaxation, 6 runs (77 to 82 atoms): 28 to 136 s each on 16 vCPUs (AMD EPYC, Intel Xeon).", "r²SCAN single point, 6 runs (77 to 82 atoms): 6 to 15 s each on 16 vCPUs (AMD EPYC, Intel Xeon).", "HSE06 single point, 6 runs (77 to 82 atoms): 13 to 55 s each on 16 vCPUs (AMD EPYC, Intel Xeon)."]}